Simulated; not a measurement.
{"formula": "Ag3Sc3ZrS8", "space_group": "R-3m", "property": "Bader charges", "method": {"name": "r²SCAN, with Bader's analysis of the density", "program": "our DFT code", "known_error": "In our tests on over 100 crystals, our DFT code's and VASP's mean charges of an element differed by 0.01 e in the median, and by about 0.3 e at most, in perchlorates, where our DFT code's match a calculation with all the electrons."}, "notes": ["A Bader charge is not an oxidation state: in a salt it's usually smaller, and in an alloy it also counts how the atoms share the space.", "Our own script averages the atoms' charges, and gives any maximum of the density on a bond between two like atoms of a non-metal or metalloid to those atoms.", "The remaining notes are on the crystal's structure and ground state.", "r²SCAN puts Cu's and Ag's filled d levels too high, so such a compound's gap is typically 0.6 to 1.1 eV too narrow, and can close."], "values": {"mean_charges_e": {"Ag": 0.54, "Sc": 1.87, "Zr": 2.23, "S": -1.19}, "mean_basin_volumes_Å3": {"Ag": 18.6, "Sc": 10.1, "Zr": 12.3, "S": 26.2}}, "structure": {"cell": {"a": 7.498, "c": 19.042}, "sites": [["Ag", "9d", 0.5, 0, 0.5], ["Sc", "9e", 0.5, 0, 0], ["Zr", "3a", 0, 0, 0], ["S", "6c", 0, 0, 0.2582], ["S", "18h", 0.1661, 0.8339, 0.0746]], "relaxed_in": "r²SCAN", "starting_structure": "a calculated one from the Alexandria database"}, "ground_state": {"method": "r²SCAN", "program": "our DFT code", "energy_above_hull_meV_per_atom": 42, "magnetic_order": "none"}, "run_times": {"this_property": ["Our DFT code, r²SCAN single point with Bader charges (15 atoms, 5×5×5 k-mesh): 19 s on 4 vCPUs (AMD EPYC)."]}}